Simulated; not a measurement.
{"molecule": "Sn(NMe2)3", "what": "The cross section and rate for the ionisation of tris(dimethylamido)tin by electrons, with its polarisability, in the gas", "formula": "C6H18N3Sn", "ligands": {"NMe2": "dimethylamido"}, "about": "Each species is calculated as one molecule in vacuum, in its lowest form found. Molecules are chosen to fill series, and some have never been made.", "series": ["The ions of M(NMe2)3, in the gas", "The ions of Sn(NMe2)2X, in the gas", "The ions of SnX3, in the gas", "The ions of SnH₃₋ₙ(NMe2)ₙ, in the gas", "The ions of SnMe₃₋ₙ(NMe2)ₙ, in the gas", "The ions of SnCl₃₋ₙ(NMe2)ₙ, in the gas", "The ions of Sn(NMe2)ₙ, in the gas"], "method": {"structure": "The lowest form found of the neutral, a doublet, from starts that the learned potential OrbMol-v2 proposed. It was relaxed in ωB97X-D3(BJ), in PySCF.", "cross_section": "The binary-encounter-Bethe (BEB) model of Kim and Rudd (Phys. Rev. A 50, 3954), a formula with no fitted constant, on the binding and kinetic energies of Hartree–Fock orbitals from PySCF 2.15.1. Those are in def2-TZVP. The level with the largest share (88%) of the orbital that ωB97X-D3(BJ)'s ion lacks is moved to ωB97M-V's vertical ionisation energy, as is any that lies above that, and the others keep Hartree–Fock's energies, which are often too deep. The rates depend strongly on those levels, so they're rougher than the peak. It's the total over all the ions that a collision gives, but leaves out excitation followed by autoionisation. Orbitals of like energies are listed together. Atoms beyond Ne have that basis uncontracted, and SBKJC core potentials, after Huo and Kim (Chem. Phys. Lett. 319, 576). Ionisation from those cores is left out.", "on_G₀W₀'s_levels": "The same sum, on ωB97X-D3(BJ)'s orbitals in that basis, with their binding energies from PySCF's G₀W₀ (density-fitted, by analytic continuation), and with no level moved. Each estimates a band of the photoelectron spectrum, without spin–orbit coupling, though beyond about 20 eV a real band often breaks up into satellites. Levels that DFT puts deeper than 40 eV only keep DFT's energies, and are marked so. A level's make-up is Löwdin's, in the free atoms' orbitals. Each spin has levels of its own, which only roughly stand for the ion's multiplets.", "dipole_and_polarisability": "ωB97M-V without its VV10 term, in PySCF, with all electrons in x2c-TZVPPall and diffuse functions. The polarisability is the electronic part alone, from the dipole in small static fields."}, "checks_against_measurements": ["On 13 measured peak cross sections of main-group molecules (etchants, CO2 and halides of Si, Ga, Ge and Sn), BEB on Hartree–Fock's levels is off by a mean of 1.54 Å² (20.6%), and it misses the limits that were set beforehand (20% in values, 50% in their differences, and 85% of those with the right sign). Its mean signed error is -9.8%, and its largest is 3.71 Å². Its differences between related molecules are 38% off, and 10 of the 11 that are clearly not zero have the right sign. On those 13, BEB on G₀W₀'s levels is off by 22.7%, and misses the limits too. On 7 more (alcohols, oxides of nitrogen and C2H2), which are too few to judge, the two are off by 12.5% and 20.6%, or 16.1% and 19.5% with a rough value for SiMe4.", "The rates, and the cross sections away from the peak, aren't checked.", "On 240 measured photoelectron bands up to 20 eV, of 50 small closed-shell molecules with no metal (matched in order), G₀W₀ is off by a mean of 0.24 eV (1.6%) and at most 1.0 eV, which passes the limit of 3% that was set beforehand. On 58 measured first bands of closed shells, many with heavy atoms, G₀W₀ is off by a mean of 0.15 eV (1.3%) and at most 0.5 eV, which passes the limit of 3% that was set beforehand. Radicals' aren't checked.", "On 16 measured polarisabilities (of hydrides, halides, three metallocenes and OsO4), ωB97M-V is off by a mean of 0.31 Å³ (3.6%), which passes the limit of 6% that was set beforehand, as do its trends. It had no case like this one, so this counts as unchecked."], "vertical_ionisation_energy_eV": {"ωB97M-V": 6.82, "PBE0-D3(BJ)": 6.53, "r²SCAN-D4": 6.35, "B2GP-PLYP-D3(BJ)": 6.43}, "Hartree–Fock_orbitals_[binding_eV,kinetic_eV,electrons]": [[8.0, 32.1, 1, "moved to the ionisation energy"], [8.6, 38.7, 2], [9.5, 35.6, 1], [9.6, 41.9, 2], [10.7, 30.2, 1], [11.8, 38.8, 2], [12.1, 38.6, 2], [13.7, 33.6, 6], [14.0, 28.5, 1], [14.4, 27.2, 7], [16.0, 33.9, 6], [16.4, 27.1, 5], [16.9, 26.5, 5], [18.3, 26.5, 2], [22.2, 38.8, 4], [22.8, 35.1, 2], [25.6, 36.8, 6], [31.8, 46.2, 5], [32.4, 45.7, 1], [305.9, 436.0, 12], [422.6, 601.9, 6]], "BEB_cross_section_Å²": {"8 eV": 0.196, "10 eV": 0.82, "12 eV": 1.91, "15 eV": 4.19, "20 eV": 9.83, "30 eV": 18.4, "50 eV": 25.6, "70 eV": 27.1, "100 eV": 26.3, "200 eV": 20.8, "500 eV": 12.1, "1000 eV": 7.34}, "its_peak": {"eV": 74, "Å²": 27.1}, "BEB_rate_coefficient_for_Maxwellian_electrons_m³_per_s": {"kT = 2 eV": {"value": 1.1e-15, "with_the_methods'_highest_and_lowest_ionisation_energies": [1.1e-15, 1.3e-15]}, "kT = 3 eV": {"value": 6.9e-15, "with_the_methods'_highest_and_lowest_ionisation_energies": [6.9e-15, 7.5e-15]}, "kT = 5 eV": {"value": 3.9e-14, "with_the_methods'_highest_and_lowest_ionisation_energies": [3.9e-14, 4e-14]}, "kT = 10 eV": {"value": 1.9e-13, "with_the_methods'_highest_and_lowest_ionisation_energies": [1.9e-13, 1.9e-13]}}, "on_G₀W₀'s_levels": {"G₀W₀_levels_[binding_eV,kinetic_eV,electrons,make-up]": [[7.0, 35.1, 1, "50% N 2p"], [7.8, 40.8, 2, "71% N 2p"], [8.3, 42.8, 2, "72% N 2p, 20% H 1s"], [8.7, 34.0, 1, "50% N 2p"], [9.5, 30.3, 1, "37% N 2p, 28% Sn 5p"], [11.0, 39.8, 4, "47% N 2p"], [12.8, 34.0, 6, "53% C 2p, 33% H 1s"], [13.3, 27.8, 2, "43% C 2p, 31% H 1s"], [13.6, 27.8, 6, "58% C 2p, 37% H 1s"], [14.8, 34.7, 6, "50% C 2p, 27% N 2p"], [15.1, 27.4, 6, "52% C 2p, 25% H 1s"], [15.6, 27.1, 4, "48% C 2p, 22% N 2p"], [16.7, 27.4, 2, "32% C 2p, 31% N 2p"], [19.7, 40.0, 4, "32% H 1s, 22% C 2p"], [20.1, 35.0, 2, "26% H 1s, 22% C 2s"], [22.6, 38.0, 6, "48% C 2s, 32% H 1s"], [27.0, 46.8, 6, "43% N 2s, 26% C 2s"], [279.9, 435.5, 12, "99% C 1s", "DFT's"], [391.6, 601.4, 6, "100% N 1s", "DFT's"]], "BEB_cross_section_Å²": {"8 eV": 0.195, "10 eV": 1.35, "12 eV": 2.83, "15 eV": 5.91, "20 eV": 12.8, "30 eV": 22.5, "50 eV": 30.0, "70 eV": 31.3, "100 eV": 30.0, "200 eV": 23.4, "500 eV": 13.5, "1000 eV": 8.16}, "its_peak": {"eV": 70, "Å²": 31.3}, "BEB_rate_coefficient_for_Maxwellian_electrons_m³_per_s": {"kT = 2 eV": 1.6e-15, "kT = 3 eV": 9.6e-15, "kT = 5 eV": 5.1e-14, "kT = 10 eV": 2.4e-13}, "agreement": "Its first level, at 6.99 eV, is 2% above ωB97M-V's vertical ionisation energy without its spin–orbit shift. Its peak is 15% above that on Hartree–Fock's levels, and its rate at kT = 3 eV is 39% above theirs."}, "in_ωB97M-V": {"dipole_moment_D": 0.69, "mean_polarisability_Å³": 24.5}, "atoms_in_ωB97X-D3(BJ)_Å": "Sn 0.000 0.000 0.000; C -1.069 -0.072 2.814; N -1.455 -0.187 1.422; C -2.540 -1.125 1.213; H -0.235 0.639 2.928; H -0.755 -1.036 3.266; H -1.916 0.311 3.416; H -3.438 -0.793 1.769; H -2.306 -2.154 1.557; H -2.801 -1.165 0.145; C -0.895 -2.098 -1.966; N -0.916 -0.674 -1.697; C -0.865 0.128 -2.903; H -1.785 -2.390 -2.557; H -0.922 -2.672 -1.025; H -0.002 -2.427 -2.536; H 0.039 -0.058 -3.519; H -1.743 -0.093 -3.541; H -0.897 1.197 -2.644; C -0.363 2.917 0.742; N 0.101 2.018 -0.296; C 1.231 2.545 -1.035; H 0.416 3.159 1.496; H -0.688 3.876 0.294; H -1.226 2.477 1.262; H 1.560 1.827 -1.804; H 2.107 2.780 -0.395; H 0.947 3.480 -1.556", "run_times": ["ωB97X-D3(BJ) relaxations of a neutral species, with its vibrations, and its single points in four functionals and with spin–orbit coupling, and its ions at that structure, its Hartree–Fock orbitals and its dipole in small fields, in PySCF (28 atoms): 2,786 s on 16 vCPUs (AMD EPYC).", "ωB97X-D3(BJ) single points of a neutral and its cation, with the neutral's Hartree–Fock orbitals and G0W0 levels, in PySCF (28 atoms): 580 s on 16 vCPUs (AMD EPYC)."]}